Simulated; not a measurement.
{"formula": "K3Au2", "space_group": "Immm", "property": "orbital make-up of the electronic states", "method": {"name": "r²SCAN, with Löwdin's projections of the states", "program": "our DFT code", "known_error": "In our tests on 61 crystals, our DFT code and VASP agreed within 0.05 eV on a centre and 1 point on a share nine times in ten, but another choice of orbitals often changes a share by 10 to 60% of itself, and typically moves a centre by 0.1 eV, or by 0.3 for an early metal's d and 0.7 for a metal's p."}, "notes": ["Our DFT code projects the states on free atoms' orbitals, made orthogonal by Löwdin's method, and our own script averages over energy, so counts and shares are approximate.", "A shell's centre is the mean energy of the middle 80% of its filled states, over all its element's atoms, and its marks are the means around their 10% and 90% points. Its count includes its share of the bonds, so a formally empty shell has one too.", "Energies are from the Fermi level, and states are counted down to −12 eV, or −17 for K 3p. A shell may have gaps between its marks, so its centre is a mean and needn't be a level. Weight in a distant band can pull a mark far out, and the centre too.", "Densities of states are of both spins, and are converged to about 5%, except beside narrow peaks and in dips. Those at the Fermi level are averaged over about 0.1 eV, so beside a steep edge they take in its tail.", "The empty d shell of K isn't projected on, though those of Ca, Sr and Ba are. So the other atoms' figures take in part of that weight, and can read up to about a fifth higher than they would beside one of those three.", "These states are calculated without spin–orbit coupling, which would split Au 5d."], "caution": "Some of these results are doubtful; see the notes after them.", "structure": {"cell": {"a": 5.041, "b": 7.381, "c": 9.307}, "sites": [["K", "2a", 0, 0, 0], ["K", "4j", 0.5, 0, 0.2946], ["Au", "4h", 0, 0.1904, 0.5]], "relaxed_in": "r²SCAN", "starting_structure": "a calculated one from the Open Quantum Materials Database"}, "values": {"filled_shells": {"K 3p": {"electrons_per_atom": 6.0, "centre_eV": -15.7, "lower_mark_eV": -16.0, "upper_mark_eV": -15.6}, "Au 5d": {"electrons_per_atom": 9.9, "centre_eV": -4.02, "lower_mark_eV": -4.7, "upper_mark_eV": -3.5}}, "states_at_the_fermi_level_per_eV_per_atom": 0.34, "mean_states_per_eV_per_atom_in_ranges_from_the_fermi_level": {"−1.5 to 0 eV": 0.13, "−0.3 to 0 eV": 0.33, "0 to 0.3 eV": 0.35, "0 to 1.5 eV": 0.48}, "shares_at_the_fermi_level_percent": {"Au 5d": 2, "the rest": 98}, "states_at_the_fermi_level_per_eV_per_atom_of_its_element": {"Au 5d": 0.014}}, "ground_state": {"method": "r²SCAN", "program": "our DFT code", "energy_above_hull_meV_per_atom": 6, "magnetic_order": "none"}, "notes_on_the_results": {"notes": ["Within 1.5 eV of the Fermi level the density of states, per eV and atom and averaged over about 0.1 eV, is highest (0.71) at the upper end of that range. Unaveraged, it is under 0.002, as in a gap or a very light band, from about −1.53 to −0.93 eV.", "The rest of the states lies in shells that aren't named, such as most elements' outer s, or in no orbital, as between the atoms. At the Fermi level it is so large that the named shells are a poor description. Most metals' empty p shells aren't projected on, so their neighbours' counts and shares take in part of that weight.", "The remaining notes are on the crystal's structure and ground state.", "The crystal lies 6 meV per atom above another structure of this formula, one from our own calculations in space group C2/c."]}, "run_times": {"this_property": ["Our DFT code, r²SCAN single point with density of states (5 atoms, 9×9×9 k-mesh, 16×16×16 k-mesh for the density of states): 34 s on 16 vCPUs (Intel Xeon)."]}}